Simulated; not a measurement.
{"formula": "Mg3In2Ga2", "space_group": "P-1", "property": "relaxed structure and formation energy", "method": {"name": "r²SCAN", "program": "dft", "known_error": "On alloys and other crystals with few anions or none in our tests, it missed measured formation enthalpies by 0.05 eV per atom and volumes by 1.5% on average. Its competing phases and elements may have used any of our builds. Put on one zero, their energies agreed within 0.13 meV per atom in nine of ten, but about one magnetic run in fifty ended in another state."}, "notes": ["DFT took every step of the relaxation. No distortion of lower symmetry was looked for, except any that an order of spins or orbitals brings, so the crystal may be unstable against one.", "The hull is built from a list of measured and predicted phases of these elements, in the same method. Most of those were relaxed by a learned potential and then loosely by DFT, which in a few left the potential's cell as it was.", "The states at the Fermi level are averaged over about 0.1 eV.", "A label such as Mg1 counts that element's sites, in the structure's order.", "The formation energy is relative to hcp Mg, tetragonal In and α-Ga.", "Our list of phases has no other structure of this formula, so none was compared."], "caution": "Some of these results are doubtful; see the notes after them.", "structure": {"cell": {"a": 4.454, "b": 5.711, "c": 6.775, "alpha": 73.81, "beta": 81.28, "gamma": 66.41}, "sites": [["Mg", "1a", 0, 0, 0], ["Mg", "2i", 0.3048, 0.457, 0.8242], ["In", "2i", 0.3908, 0.1107, 0.2752], ["Ga", "2i", 0.0754, 0.7079, 0.4064]], "relaxed_in": "r²SCAN", "before_relaxation": {"source": "a calculated one from the Alexandria database", "space_group": "P-1", "cell": {"a": 4.588, "b": 5.514, "c": 6.55, "alpha": 85.18, "beta": 87.21, "gamma": 69.01}, "sites": [["Mg", "1a", 0, 0, 0], ["Mg", "2i", 0.2868, 0.4154, 0.8264], ["In", "2i", 0.3992, 0.1804, 0.2833], ["Ga", "2i", 0.1334, 0.7431, 0.4238]]}}, "values": {"formation_energy_eV_per_atom": -0.057, "energy_above_hull_meV_per_atom": 94, "cohesive_energy_eV_per_atom": 2.29, "band_gap_eV": 0.0, "states_at_fermi_level_per_eV_per_atom": 0.35, "unenhanced_sommerfeld_coefficient_mJ_per_K2_per_mol_of_atoms": 0.83, "density_g_per_cm3": 4.84, "volume_Å3_per_atom": 21.65, "magnetic_order": "none", "dimensions_of_bonding": 3, "is_polar": false, "nearest_neighbours_Å": {"Ga–Ga": 2.65, "Mg–Ga": 2.78, "In–Ga": 2.86}, "neighbours": {"Mg1": "2 Ga at 2.78 Å, 4 In (2 at 3.00 and 2 at 3.07 Å) and 6 Mg (2 at 3.27, 2 at 3.28 and 2 at 3.33 Å) [cuboctahedron]", "Mg2": "3 Ga (1 at 2.89, 1 at 2.92 and 1 at 3.02 Å), 4 In at 3.12 to 3.20 Å and 5 Mg at 3.27 to 3.40 Å [cuboctahedron]", "In": "4 Ga (3 at 2.86 to 3.07 and 1 at 3.45 Å), 6 Mg at 3.00 to 3.20 Å and 1 In at 3.10 Å", "Ga": "1 Ga at 2.65 Å, 4 Mg at 2.78 to 3.02 Å and 4 In (3 at 2.86 to 3.07 and 1 at 3.45 Å)"}, "lowest_mixture_of_other_formulas": [{"formula": "MgInGa", "space_group": "F-43m", "share_of_atoms": 0.429, "formation_energy_eV_per_atom": -0.144, "structure_is_from": "Alexandria"}, {"formula": "MgGa", "space_group": "Cmcm", "share_of_atoms": 0.286, "formation_energy_eV_per_atom": -0.173, "structure_is_by_analogy": true}, {"formula": "MgIn", "space_group": "P4/mmm", "share_of_atoms": 0.286, "formation_energy_eV_per_atom": -0.136, "structure_is_from": "the Materials Project"}], "energy_above_that_mixture_meV_per_atom": 94}, "notes_on_the_results": {"notes": ["The crystal's relaxation moved far from the starting structure.", "Started from a learned potential's guess instead, DFT relaxes the crystal into another form, which isn't clearly lower.", "No moments survive from a start with parallel spins."]}, "run_times": {"relaxation_and_ground_state": ["The learned potential PET-MAD, first guess at the structure, which DFT may not use (7 atoms): 12 s on 4 vCPUs (AMD EPYC).", "r²SCAN single point, 4 runs (7 atoms): from 9 s (240 k-points, light settings) to 23 s (75 k-points, spin-polarised) on 4 vCPUs, summing to 52 s.", "r²SCAN single point, 3 runs (7 atoms): from 5 s (240 k-points, spin-polarised, light settings) to 17 s (600 k-points) on 16 vCPUs, summing to 28 s.", "r²SCAN relaxation, 7 runs (7 atoms): from 6 s (112 k-points, 5 steps) to 48 s (630 k-points, 10 steps) on 16 vCPUs, summing to 2.2 min.", "r²SCAN single point with band energies (7 atoms, 315 k-points, bands at 829 k-points): 11 s on 16 vCPUs (AMD EPYC).", "Together these used 50 vCPU-minutes."]}}